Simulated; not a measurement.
{"reaction": "V(OiPr)4 → V(OH)(OiPr)3 + propene", "what": "Loss of an alkene from OiPr in tetraisopropoxovanadium, in the gas", "ligands": {"OiPr": "isopropoxo", "OH": "hydroxo"}, "about": "Each species is calculated as one uncharged molecule in vacuum, in its lowest form found, whatever its form in a real solid, liquid or vapour. Molecules are chosen to fill series, and some have never been made.", "series": ["Loss of an alkene from OiPr in M(OiPr)4, in the gas", "Loss of an alkene from X in VX4, in the gas"], "method": {"program": "The DFT code, in Gaussian basis sets, with all electrons and scalar relativity (X2C).", "structures": "Shapes, conformers and spins were searched with the learned potential OrbMol-v2. The lowest few of each spin were then relaxed in PBE0-D3(BJ), which also gave the harmonic vibrations. That used x2c-TZVPPall on C and H, and the energies' basis on other atoms.", "energies": "Single points on those structures, each with a search for lower electronic states, in x2c-TZVPPall (quadruple zeta from K on) with added diffuse functions, and with no counterpoise correction. Open shells are unrestricted, and so is a singlet where that lowers it. Each species has the spin that is lowest in ωB97M-V, which is the main method. ωB97M(2) is a double hybrid. Its second-order term can fail badly for a partly filled d shell, above all in the first row.", "thermal_terms": "An ideal gas at 1 bar, of rigid rotors with PBE0-D3(BJ)'s unscaled harmonic vibrations. The entropy of modes under about 100 cm⁻¹ is damped by Grimme's formula. Only one conformer counts, so entropies and free energies of floppy molecules are rough. All the methods share these terms, and the spin–orbit shift.", "charges_and_bond_orders": "Intrinsic charges and spin populations come from the DFT code's own form of intrinsic atomic orbitals, and bond orders are Wiberg–Mayer indices in similar orbitals.", "spin_orbit_coupling": "Only degenerate radicals' first-order lowering is counted, from their PBE0 orbitals, or for a free atom from the DFT code's built-in PBE atom."}, "check_against_measurements": "This kind of step is unchecked, as the check had no such case. On 16 measured enthalpies of reductive elimination (of H2, CH4, SiH4 or a halogen, mostly from groups 13 and 14), ωB97M-V is off by a mean of 11 kJ/mol (3.7%), and passes the marks that were set beforehand.", "check_of_the_search": "Of 139 random reactions that were searched again, with 2.5 times the effort and other random starts, 0 of 263 species and 2 of 32 saddles came out over 4 kJ/mol lower. The largest fall in a barrier was 41 kJ/mol (13%). The reaction enthalpies moved by a mean of 0.1 kJ/mol (0.04%). That leaves out 1 whose repeat hadn't ended.", "products_less_reactants": {"enthalpy_at_298_K_kJ_per_mol": {"ωB97M-V": 72.5, "PBE0-D3(BJ)": 82.1, "r²SCAN-D4": 77.6, "ωB97M(2)": 78.2}, "agreement": "The 4 values agree on its sign. They span 10 kJ/mol, or 13% of ωB97M-V's.", "its_parts_kJ_per_mol": {"ωB97M-V electronic energy": 83.4, "spin–orbit shift": 0.0, "PBE0-D3(BJ) zero-point energy": -12.9, "heating to 298 K": 2.0}, "PBE0-D3(BJ)_entropy_at_298_K_J_per_mol_K": 187, "ωB97M-V_Gibbs_energy_at_1_bar_kJ_per_mol": {"298 K": 17, "500 K": -24, "700 K": -64}, "D3(BJ)_dispersion's_part_of_PBE0's_value_kJ_per_mol": 17.2}, "barrier": {"path": "One step, in the reactant's spin, in which a hydrogen moves from the alkyl group's second carbon to the ligand's donor atom, whose bond to that group breaks. No other mechanism was searched, and one may be faster.", "search": "It's the lowest found in 48 tries with the learned potential OrbMol-v2, refined in PBE0-D3(BJ). It was followed downhill to both sides in PBE0-D3(BJ) too.", "check_against_measurements": "This kind of step is unchecked, as the check had no such case. A check on 9 measured activation energies (of β-hydride elimination from alkyls of B, Al and Ga, and of the decay of SiH4, Si2H6 and GeH4) missed its marks, as only 5 gave a saddle in PBE0. With ωB97M-V added for such saddles, 9 of the same cases give one, and ωB97M-V is off by a mean of 10 kJ/mol (6.3%), and most on Si2H6, whose saddle lies under its products. Its changes between like molecules are 83% off, and too few are clear for a verdict.", "from_the_separate_reactants_to_the_saddle_without_tunnelling": {"enthalpy_at_298_K_kJ_per_mol": {"ωB97M-V": 245.0, "PBE0-D3(BJ)": 243.2, "r²SCAN-D4": 220.3, "ωB97M(2)": 244.1}, "agreement": "The 4 values agree on its sign. They span 25 kJ/mol, or 10% of ωB97M-V's.", "its_parts_kJ_per_mol": {"ωB97M-V electronic energy": 265.6, "spin–orbit shift": 0.0, "PBE0-D3(BJ) zero-point energy": -21.2, "heating to 298 K": 0.6}, "PBE0-D3(BJ)_entropy_at_298_K_J_per_mol_K": 11, "ωB97M-V_Gibbs_energy_at_1_bar_kJ_per_mol": {"298 K": 242, "500 K": 239, "700 K": 236}, "D3(BJ)_dispersion's_part_of_PBE0's_value_kJ_per_mol": -4.7}, "saddle_in_PBE0-D3(BJ)": {"imaginary_wavenumber_cm⁻¹": 1475, "breaking": [{"bond": "C–H", "length_Å": 1.259, "order": 0.49}, {"bond": "O–C", "length_Å": 2.209, "order": 0.23}], "forming": [{"bond": "O–H", "length_Å": 1.435, "order": 0.24}], "moving_hydrogen's_intrinsic_charge_e": 0.34, "centre's_intrinsic_charge_e": 1.47, "atoms_Å": "V 0.000 0.000 0.000; C -2.430 2.548 -0.691; C -1.864 1.483 -1.614; C -2.841 1.119 -2.716; O -1.555 0.317 -0.889; H -3.340 2.180 -0.210; H -2.679 3.456 -1.245; H -1.704 2.807 0.081; H -0.950 1.882 -2.079; H -3.095 1.992 -3.320; H -2.414 0.358 -3.370; H -3.759 0.718 -2.280; C 3.231 -0.105 -2.580; C 1.814 -0.529 -2.250; C 0.860 -0.266 -3.399; O 1.407 0.147 -1.085; H 3.892 -0.299 -1.734; H 3.607 -0.649 -3.449; H 3.260 0.964 -2.799; H 1.813 -1.608 -2.035; H 1.171 -0.811 -4.292; H -0.154 -0.577 -3.141; H 0.841 0.801 -3.637; C -0.366 -4.008 -0.248; C -1.054 -2.657 -0.213; C -2.398 -2.716 0.488; O -0.204 -1.739 0.440; H -0.184 -4.364 0.768; H -0.980 -4.745 -0.771; H 0.596 -3.932 -0.758; H -1.228 -2.323 -1.246; H -2.269 -3.040 1.524; H -2.867 -1.732 0.474; H -3.068 -3.421 -0.009; C -1.621 2.048 3.096; C -1.820 0.722 2.700; C -1.384 -0.449 3.470; O -0.036 0.932 1.413; H -2.242 2.819 2.655; H -0.658 1.869 2.305; H -1.228 2.235 4.089; H -2.407 0.535 1.805; H -0.644 -0.187 4.225; H -2.275 -0.841 3.979; H -1.005 -1.232 2.813"}}, "rates": {"method": "Transition-state theory for this one path, with no tunnelling or recrossing. It's capped where the step or its reverse would outrun the collisions of hard spheres 5 Å across. It's the forward rate alone, in the high-pressure limit, so a small molecule at a reactor's pressure can be far slower, and a surface far faster. The rates aren't checked against measurements, and an error of 10 kJ/mol changes one 8-fold at 300 °C. The methods share their entropies, whose error can be tenfold too, and isn't in the spread.", "200 °C": {"log10_of_the_rate_per_s": {"ωB97M-V": -13.5, "PBE0-D3(BJ)": -13.3, "r²SCAN-D4": -10.7, "ωB97M(2)": -13.4}, "spread_across_methods_in_powers_of_ten": 2.7, "in_ωB97M-V": {"set_by": "the saddle", "ΔH_kJ_per_mol": 246, "log10_of_the_prefactor_of_exp(−ΔH/RT)_per_s": 13.7}}, "300 °C": {"log10_of_the_rate_per_s": {"ωB97M-V": -8.6, "PBE0-D3(BJ)": -8.5, "r²SCAN-D4": -6.4, "ωB97M(2)": -8.6}, "spread_across_methods_in_powers_of_ten": 2.3, "in_ωB97M-V": {"set_by": "the saddle", "ΔH_kJ_per_mol": 246, "log10_of_the_prefactor_of_exp(−ΔH/RT)_per_s": 13.8}}, "400 °C": {"log10_of_the_rate_per_s": {"ωB97M-V": -5.2, "PBE0-D3(BJ)": -5.1, "r²SCAN-D4": -3.3, "ωB97M(2)": -5.2}, "spread_across_methods_in_powers_of_ten": 1.9, "in_ωB97M-V": {"set_by": "the saddle", "ΔH_kJ_per_mol": 246, "log10_of_the_prefactor_of_exp(−ΔH/RT)_per_s": 13.9}}}, "species": [{"species": "V(OiPr)4", "name": "tetraisopropoxovanadium", "formula": "C12H28O4V", "spin": "doublet", "⟨S²⟩_in_ωB97M-V": 0.756, "starts_relaxed": {"by the learned potential": 56, "by DFT, until clearly higher": 2}, "in_PBE0-D3(BJ)": {"bonds_to_the_centre": [{"ligand": "OiPr", "count": 2, "distances_Å": {"V–O": 1.785}, "bond_order": 0.9, "relaxed_force_constant_N_per_m": 367, "ligand's_intrinsic_charge_e": -0.39}, {"ligand": "OiPr", "count": 2, "distances_Å": {"V–O": 1.765}, "bond_order": 0.95, "relaxed_force_constant_N_per_m": 387, "ligand's_intrinsic_charge_e": -0.36}], "angles_degrees": {"O–V–O": [104, 109, 110, 114]}, "centre's_charge_e": {"intrinsic": 1.5, "Bader": 2.16}, "centre's_intrinsic_spin_population": 1.02, "dipole_moment_D": 1.64, "highest_filled_level_eV": -6.06, "orbital_gap_eV": 4.58, "zero_point_energy_kJ_per_mol": 1032.2, "entropy_at_298_K_J_per_mol_K": 684, "strongest_harmonic_infrared_bands_[cm⁻¹,km/mol]": [[701, 224], [1009, 373], [1016, 482], [1146, 367], [3132, 276]], "atoms_Å": "V 0.000 0.000 0.000; C -2.917 2.266 -1.011; C -1.608 1.732 -1.556; C -1.600 1.661 -3.070; O -1.387 0.435 -1.035; H -3.739 1.613 -1.312; H -3.115 3.271 -1.389; H -2.892 2.306 0.079; H -0.795 2.401 -1.233; H -1.759 2.649 -3.507; H -0.647 1.274 -3.432; H -2.394 0.996 -3.415; C 2.759 -1.533 -1.874; C 1.858 -0.346 -2.145; C 2.525 0.708 -3.005; O 1.489 0.250 -0.914; H 2.256 -2.254 -1.229; H 3.033 -2.031 -2.807; H 3.673 -1.203 -1.375; H 0.952 -0.698 -2.659; H 2.808 0.292 -3.974; H 1.853 1.551 -3.172; H 3.424 1.080 -2.508; C -0.668 -3.725 -0.894; C -1.277 -2.580 -0.109; C -2.063 -3.062 1.094; O -0.236 -1.728 0.335; H 0.021 -4.290 -0.264; H -1.446 -4.402 -1.254; H -0.116 -3.348 -1.757; H -1.945 -2.009 -0.766; H -1.409 -3.608 1.778; H -2.497 -2.219 1.633; H -2.874 -3.726 0.785; C -1.334 2.385 2.913; C -1.150 0.959 2.438; C -0.829 0.004 3.569; O -0.094 0.936 1.493; H -1.554 3.047 2.074; H -0.421 2.738 3.397; H -2.155 2.449 3.630; H -2.076 0.629 1.946; H 0.082 0.323 4.079; H -1.644 -0.021 4.295; H -0.673 -1.005 3.184"}}, {"species": "V(OH)(OiPr)3", "name": "hydroxotriisopropoxovanadium", "formula": "C9H22O4V", "spin": "doublet", "⟨S²⟩_in_ωB97M-V": 0.756, "starts_relaxed": {"by the learned potential": 48, "by DFT, until clearly higher": 2}, "in_PBE0-D3(BJ)": {"bonds_to_the_centre": [{"ligand": "OH", "count": 1, "distances_Å": {"V–O": 1.796}, "bond_order": 0.91, "relaxed_force_constant_N_per_m": 367, "ligand's_intrinsic_charge_e": -0.43}, {"ligand": "OiPr", "count": 1, "distances_Å": {"V–O": 1.781}, "bond_order": 0.91, "relaxed_force_constant_N_per_m": 371, "ligand's_intrinsic_charge_e": -0.39}, {"ligand": "OiPr", "count": 2, "distances_Å": {"V–O": 1.759}, "bond_order": 0.97, "relaxed_force_constant_N_per_m": 397, "ligand's_intrinsic_charge_e": -0.35}], "angles_degrees": {"O–V–O": [102, 109, 111, 114]}, "centre's_charge_e": {"intrinsic": 1.51, "Bader": 2.16}, "centre's_intrinsic_spin_population": 1.03, "dipole_moment_D": 1.89, "highest_filled_level_eV": -6.27, "orbital_gap_eV": 4.66, "zero_point_energy_kJ_per_mol": 809.9, "entropy_at_298_K_J_per_mol_K": 607, "strongest_harmonic_infrared_bands_[cm⁻¹,km/mol]": [[727, 306], [1005, 160], [1018, 556], [1144, 276], [3133, 176]], "atoms_Å": "V 0.000 0.000 0.000; O 0.568 0.784 -1.513; H 0.236 1.670 -1.676; C -1.299 2.160 2.890; C -1.751 1.080 1.928; C -3.244 1.126 1.668; O -1.066 1.245 0.698; H -1.807 2.061 3.851; H -1.526 3.146 2.477; H -0.224 2.098 3.060; H -1.501 0.099 2.360; H -3.516 2.087 1.226; H -3.539 0.334 0.979; H -3.803 1.000 2.597; C 3.532 0.611 0.756; C 2.282 0.644 1.610; C 2.554 0.298 3.060; O 1.344 -0.289 1.098; H 3.987 -0.381 0.796; H 3.289 0.839 -0.283; H 4.260 1.341 1.113; H 1.844 1.650 1.562; H 3.259 1.008 3.497; H 2.978 -0.705 3.132; H 1.632 0.323 3.642; C -3.044 -2.548 -0.533; C -2.098 -1.558 -1.179; C -1.672 -1.978 -2.571; O -0.949 -1.438 -0.355; H -3.323 -2.218 0.469; H -3.953 -2.655 -1.128; H -2.564 -3.525 -0.451; H -2.594 -0.579 -1.239; H -2.537 -2.051 -3.232; H -0.973 -1.252 -2.990; H -1.179 -2.952 -2.533"}}, {"species": "propene", "name": "propene", "formula": "C3H6", "smiles": "C=CC", "spin": "singlet"}], "run_times": ["search over shapes, conformers and spins, with the learned potential OrbMol-v2, 3 runs (9 to 45 atoms): 18 to 973 s each on 4 vCPUs (AMD EPYC).", "PBE0-D3(BJ) relaxations and vibrations, in the DFT code, 2 runs (36 to 45 atoms): 1,100 to 9,057 s each on 16 vCPUs (AMD EPYC).", "single points in four functionals, with PBE0's charges and bond orders, in the DFT code, 3 runs (36 to 45 atoms): 514 to 801 s each on 16 vCPUs (AMD EPYC).", "PBE0-D3(BJ) relaxations and vibrations, in the DFT code (9 atoms): 12 s on 4 vCPUs (AMD EPYC).", "single points in four functionals, with PBE0's charges and bond orders, in the DFT code (9 atoms): 27 s on 4 vCPUs (AMD EPYC).", "search for the saddle point, with the learned potential OrbMol-v2 (45 atoms): 2,673 s on 4 vCPUs (AMD EPYC).", "PBE0-D3(BJ) saddle search and vibrations, in the DFT code (45 atoms): 6,955 s on 16 vCPUs (AMD EPYC)."]}